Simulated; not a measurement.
{"formula": "Mg2Pd3Pt", "space_group": "Cmmm", "property": "Bader charges", "method": {"name": "r²SCAN, with Bader's analysis of the density", "program": "our DFT code", "known_error": "In our tests on over 100 crystals, our DFT code's and VASP's mean charges of an element differed by 0.01 e in the median, and by about 0.3 e at most, in perchlorates, where our DFT code's match a calculation with all the electrons."}, "notes": ["Sites are numbered by element in the order of the structure's list, and are given only where an element's atoms differ by 0.05 e or more.", "A Bader charge is not an oxidation state: in a salt it's usually smaller, and in an alloy it also counts how the atoms share the space.", "Our own script averages the atoms' charges, and gives any maximum of the density on a bond between two like atoms of a non-metal or metalloid to those atoms.", "Electrons between the atoms, as in an electride, count as an atom's unless the density has a maximum there.", "The values leave out spin–orbit coupling."], "structure": {"cell": {"a": 4.008, "b": 12.217, "c": 3.78}, "sites": [["Mg", "4i", 0, 0.3437, 0], ["Pd", "2c", 0.5, 0, 0.5], ["Pd", "4j", 0, 0.1693, 0.5], ["Pt", "2a", 0, 0, 0]], "relaxed_in": "r²SCAN", "starting_structure": "a calculated one from the Alexandria database"}, "values": {"mean_charges_e": {"Mg": 1.6, "Pd": -0.78, "Pt": -0.86}, "charges_of_unlike_sites_e": {"Pd1": -0.5, "Pd2": -0.92}, "mean_basin_volumes_Å3": {"Mg": 5.4, "Pd": 20.4, "Pt": 20.5}}, "ground_state": {"method": "r²SCAN", "program": "our DFT code", "energy_above_hull_meV_per_atom": 28, "magnetic_order": "none"}, "run_times": {"this_property": ["Our DFT code, r²SCAN single point with Bader charges (6 atoms, 864 k-points): 18 s on 4 vCPUs (AMD EPYC)."]}}